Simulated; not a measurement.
{"formula": "Rb2Nb3Br9", "space_group": "C2/m", "property": "Bader charges", "method": {"name": "r²SCAN+rVV10, with Bader's analysis of the density", "program": "our DFT code", "known_error": "In our tests on over 100 crystals, our DFT code's and VASP's mean charges of an element differed by 0.01 e in the median, and by about 0.3 e at most, in perchlorates, where our DFT code's match a calculation with all the electrons."}, "notes": ["Sites are numbered by element in the order of the structure's list, and are given only where an element's atoms differ by 0.05 e or more.", "A Bader charge is not an oxidation state: in a salt it's usually smaller, and in an alloy it also counts how the atoms share the space.", "Our own script averages the atoms' charges, and gives any maximum of the density on a bond between two like atoms of a non-metal or metalloid to those atoms.", "The remaining notes are on the crystal's structure and ground state.", "The gap of a halide in r²SCAN+rVV10 is typically 25 to 35% too narrow, by our tests."], "structure": {"cell": {"a": 11.331, "b": 16.462, "c": 10.247, "beta": 118.57}, "sites": [["Rb", "8j", 0.0946, 0.1526, 0.3284], ["Nb", "4i", 0.4022, 0, 0.1303], ["Nb", "8j", 0.1315, 0.4102, 0.1369], ["Br", "4g", 0, 0.2796, 0], ["Br", "4i", 0.1734, 0, 0.6627], ["Br", "4i", 0.2694, 0, 0.2995], ["Br", "8j", 0.0419, 0.3898, 0.3256], ["Br", "8j", 0.1913, 0.212, 0.6801], ["Br", "8j", 0.2209, 0.1113, 0.9928]], "relaxed_in": "r²SCAN+rVV10", "starting_structure": "a calculated one from the Materials Project"}, "values": {"mean_charges_e": {"Rb": 0.85, "Nb": 1.24, "Br": -0.6}, "charges_of_unlike_sites_e": {"Nb1": 1.27, "Nb2": 1.22, "Br1": -0.56, "Br2": -0.59, "Br3": -0.69, "Br4": -0.53, "Br5": -0.7, "Br6": -0.55}, "mean_basin_volumes_Å3": {"Rb": 28.6, "Nb": 14.8, "Br": 34.8}}, "ground_state": {"method": "r²SCAN+rVV10", "program": "our DFT code", "energy_above_hull_meV_per_atom": 0, "magnetic_order": "none"}, "run_times": {"this_property": ["Our DFT code, r²SCAN+rVV10 single point with Bader charges (28 atoms, 45 k-points): 30 s on 16 vCPUs (Intel Xeon)."]}}